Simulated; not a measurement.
{"material": "V3GeC", "space_group": "Cmcm (63)", "method": "Plane-wave PAW DFT in our DFT code, on a perfect, fully ordered crystal, which may really be disordered, or stable only at another pressure or temperature. The main method, r²SCAN, relaxed it at 0 K within its space group, and searched its primitive cell for a lower electronic or magnetic state. Its Fermi surface is in r²SCAN, PBEsol, LAK (the meta-GGA of Lebeda, Aschebrock and Kümmel), HSE06 and r²SCAN with spin–orbit coupling, all from that structure and any moments, with no further search. Spin–orbit coupling is left out unless it's named. The interpolated bands were cut into sheets at a row of energies, for a thermal mean at 295 K, and Chambers's formula was summed over the electrons' semiclassical orbits on them, without magnetic breakdown. Except in any section on phonons, the scattering isn't calculated. Every state is assumed to have either the same mean free path λ or the same relaxation time, whose size then cancels from the weak-field Hall coefficient. In r²SCAN, PBEsol, LAK, HSE06 and r²SCAN with spin–orbit coupling the sheets are the program's coarser ones, since the run with the usual ones failed. The Hall tensors for assumed scattering in r²SCAN, PBEsol, LAK, HSE06 and r²SCAN with spin–orbit coupling, at 295 K, and any bands' parts of them, come instead from further runs, in which our own code summed the weak-field limit of Chambers's formula over the sheets' triangles, with no orbits. Those sheets were cut at the usual accuracy, though in PBEsol, LAK, HSE06 and r²SCAN with spin–orbit coupling without the program's optional refinement.", "definitions": "The Hall tensor R is that of E = (R B) × J, and is negative for electrons. Its mean is a third of its trace. The Hall density is 1/|eR|, from that mean, and counts the carriers only for a single round pocket. ρλ is the resistivity times an equal path, and its mean is that of the mean conductivity. The Hall mobility is the size of the mean R over the mean resistivity, so in an anisotropic metal it mixes directions. It's left out where the anisotropy is extreme, or puts it above the mobility for every choice of axes. The ballistic conductance is per area of the named plane. x lies along a, y in the plane of a and b, and z at right angles to both.", "tests": "Our tests, as shares of a Hall tensor's largest component (or of 0.5e-10 m³/C, if that is more), for assumed scattering: in the main method, finer meshes and sheets moved about 4,000 metals' tensors at 0 K by a median 0.3%, about one in 100 by over 10%, and the worst by 56%. Our own sum over the triangles stands in for the orbits where the usual sheets failed, where ρλ differs over tenfold between directions, or where the tensors at 0 and 295 K lie very far apart. In PBEsol, VASP with BoltzTraP2 repeated 131 cells of up to 8 atoms within a median 2.5% for equal paths and 5% for equal times, though a tenth were over about 20% off, and the worst 73%. The finer settings moved the mean transverse magnetoresistance at 100 T nm by a median 0.3% of itself and up to 20%, where it's over 0.001%. HSE06's k-mesh is twice as coarse as the others', and neither it nor the phonons' meshes were tested.", "lab_check": "Our Hall coefficients missed their lab check, which was fixed beforehand for equal paths. In 15 nonmagnetic compounds at room temperature, two of them silicides and none an aluminide, the main method's differed from the measured ones by a median 59%, with one sign wrong, and 5 of 14 elements' signs were wrong too. For equal times the compounds' differed by 57%, with no sign wrong. With the phonons' own scattering they differed by 39%, with no sign wrong, in the 14 that gave a value. Most of the measurements are of films or were read off figures, and three doubtful ones were left out. Other studies of three of our worst misses, which we looked for only afterwards, differ from those used by up to tenfold and lie nearer to ours, so these figures may overstate our errors up to twofold.", "series": ["Crystals in Cmcm with 2 C, 2+4 V and 2 X in the primitive cell: Hall coefficients"], "doubts": ["Some of these results are doubtful; see the notes after them."], "with_the_phonons'_scattering": "Its phonons weren't calculated, so its stability is unchecked too.", "Hall_coefficient_at_295_K_for_assumed_scattering_1e-10_m3_C": {"r²SCAN": {"equal_mean_free_paths": {"field along a": -0.842, "field along b": -0.068, "field along c": -7.59, "mean": -2.83}, "equal_relaxation_times": {"field along a": -1.75, "field along b": -0.533, "field along c": -7.65, "mean": -3.31}}, "PBEsol": {"equal_mean_free_paths": {"field along a": -0.732, "field along b": -0.701, "field along c": -7.51, "mean": -2.98}, "equal_relaxation_times": {"field along a": -1.77, "field along b": -1.05, "field along c": -8.56, "mean": -3.8}}, "LAK": {"equal_mean_free_paths": {"field along a": -0.775, "field along b": -0.052, "field along c": -7.67, "mean": -2.83}, "equal_relaxation_times": {"field along a": -1.72, "field along b": -0.548, "field along c": -8.17, "mean": -3.48}}, "HSE06": {"equal_mean_free_paths": {"field along a": -0.724, "field along b": -0.035, "field along c": -9.18, "mean": -3.31}, "equal_relaxation_times": {"field along a": -1.27, "field along b": -0.072, "field along c": -9.15, "mean": -3.5}}, "r²SCAN with spin–orbit coupling": {"equal_mean_free_paths": {"field along a": -0.636, "field along b": 0.046, "field along c": -8.06, "mean": -2.88}, "equal_relaxation_times": {"field along a": -1.6, "field along b": -0.487, "field along c": -8.03, "mean": -3.37}}}, "its_mean_for_equal_paths": {"sign": "All 5 methods with a value have it negative, though they share that assumption.", "range_across_methods_1e-10_m3_C": 0.48, "as_percent_of_their_mean_size": 16.0}, "from_that_mean": {"r²SCAN": {"sign": "as of electrons", "Hall_density_1e22_per_cm3": 2.2, "Hall_density_per_atom": 0.262, "Hall_mobility_for_each_nm_of_path_cm2_V_s": 1.87}, "PBEsol": {"sign": "as of electrons", "Hall_density_1e22_per_cm3": 2.09, "Hall_density_per_atom": 0.249, "Hall_mobility_for_each_nm_of_path_cm2_V_s": 2.04}, "LAK": {"sign": "as of electrons", "Hall_density_1e22_per_cm3": 2.2, "Hall_density_per_atom": 0.262, "Hall_mobility_for_each_nm_of_path_cm2_V_s": 1.83}, "HSE06": {"sign": "as of electrons", "Hall_density_1e22_per_cm3": 1.88, "Hall_density_per_atom": 0.224, "Hall_mobility_for_each_nm_of_path_cm2_V_s": 2.12}, "r²SCAN with spin–orbit coupling": {"sign": "as of electrons", "Hall_density_1e22_per_cm3": 2.16, "Hall_density_per_atom": 0.257, "Hall_mobility_for_each_nm_of_path_cm2_V_s": 1.88}}, "by_band_in_r²SCAN_for_equal_paths": {"about": "The bands near the Fermi level, upwards in energy, but for those with next to no part. Two that a screw axis sticks together on a face of the zone count as one.", "bands": [{"percent_of_the_conductivity": 0.1, "part_of_the_mean_Hall_coefficient_1e-10_m3_C": 0.049}, {"percent_of_the_conductivity": 97.3, "part_of_the_mean_Hall_coefficient_1e-10_m3_C": -1.75}, {"percent_of_the_conductivity": 2.6, "part_of_the_mean_Hall_coefficient_1e-10_m3_C": -1.14}]}, "magnetoresistance": {"about": "The rise of the resistivity in a field, in % and to no finer than 0.001, for equal paths. It depends only on the field times the path. A mean is over fields and currents along x, y and z. These values have no lab check.", "transverse_mean": {"r²SCAN": {"100 T nm": 2.3, "1000 T nm": 50.0}, "PBEsol": {"100 T nm": 2.4, "1000 T nm": 51.0}, "LAK": {"100 T nm": 2.2, "1000 T nm": 48.0}, "HSE06": {"100 T nm": 2.4, "1000 T nm": 50.0}, "r²SCAN with spin–orbit coupling": {"100 T nm": 2.5, "1000 T nm": 53.0}}, "longitudinal_mean": {"r²SCAN": {"100 T nm": 0.87, "1000 T nm": 16.0}, "PBEsol": {"100 T nm": 0.97, "1000 T nm": 17.0}, "LAK": {"100 T nm": 0.8, "1000 T nm": 15.0}, "HSE06": {"100 T nm": 0.83, "1000 T nm": 17.0}, "r²SCAN with spin–orbit coupling": {"100 T nm": 0.79, "1000 T nm": 15.0}}, "in_r²SCAN_at_100_T_nm": {"field along x": {"current along x": 1.2, "current along y": 2.7, "current along z": 0.53}, "field along y": {"current along x": 3.0, "current along y": 1.0, "current along z": 0.66}, "field along z": {"current along x": 3.8, "current along y": 2.9, "current along z": 0.34}}}, "Fermi_surface": {"r²SCAN": {"rho_lambda_1e-16_ohm_m2": {"along a": 22.4, "along b": 19.8, "along c": 9.71, "mean": 15.1}, "mean_speed_1e5_m_s": 2.96, "ballistic_conductance_1e15_S_m2": {"(001)": 0.618, "(100)": 0.365, "(010)": 0.394, "(110)": 0.37, "(101)": 0.443, "(011)": 0.59, "(111)": 0.439}}, "PBEsol": {"rho_lambda_1e-16_ohm_m2": {"along a": 20.5, "along b": 19.7, "along c": 9.44, "mean": 14.6}, "mean_speed_1e5_m_s": 2.8, "ballistic_conductance_1e15_S_m2": {"(001)": 0.641, "(100)": 0.388, "(010)": 0.403, "(110)": 0.394, "(101)": 0.466, "(011)": 0.603, "(111)": 0.463}}, "LAK": {"rho_lambda_1e-16_ohm_m2": {"along a": 23.6, "along b": 20.2, "along c": 9.81, "mean": 15.5}, "mean_speed_1e5_m_s": 3.04, "ballistic_conductance_1e15_S_m2": {"(001)": 0.608, "(100)": 0.352, "(010)": 0.384, "(110)": 0.356, "(101)": 0.43, "(011)": 0.581, "(111)": 0.426}}, "HSE06": {"rho_lambda_1e-16_ohm_m2": {"along a": 23.8, "along b": 20.1, "along c": 10.0, "mean": 15.7}, "mean_speed_1e5_m_s": 3.81, "ballistic_conductance_1e15_S_m2": {"(001)": 0.599, "(100)": 0.351, "(010)": 0.384, "(110)": 0.353, "(101)": 0.425, "(011)": 0.571, "(111)": 0.421}}, "r²SCAN with spin–orbit coupling": {"rho_lambda_1e-16_ohm_m2": {"along a": 22.6, "along b": 20.0, "along c": 9.89, "mean": 15.4}, "mean_speed_1e5_m_s": 2.93, "ballistic_conductance_1e15_S_m2": {"(001)": 0.607, "(100)": 0.361, "(010)": 0.389, "(110)": 0.366, "(101)": 0.437, "(011)": 0.581, "(111)": 0.434}}}, "at_0_K": {"Hall_coefficient_1e-10_m3_C": {"r²SCAN": {"equal_mean_free_paths": {"field along a": -0.833, "field along b": -0.081, "field along c": -8.86, "mean": -3.26}, "equal_relaxation_times": {"field along a": -1.61, "field along b": -0.433, "field along c": -7.62, "mean": -3.22}}}, "largest_change_of_a_component_with_finer_meshes_and_sheets_in_r²SCAN": {"equal_mean_free_paths": {"1e-10_m3_C": 0.023, "percent_of_the_largest_component": 0.3}, "equal_relaxation_times": {"1e-10_m3_C": 0.02, "percent_of_the_largest_component": 0.3}}}, "copper_calculated_likewise": {"Hall_coefficient_at_295_K_1e-10_m3_C": {"with_the_phonons'_scattering": {"r²SCAN": -0.399, "PBEsol": -0.389, "RPBE": -0.477}, "equal_mean_free_paths": {"r²SCAN": -0.357, "PBEsol": -0.358, "LAK": -0.35, "HSE06": -0.375}, "equal_relaxation_times": {"r²SCAN": -0.452, "PBEsol": -0.453, "LAK": -0.444, "HSE06": -0.472}}, "transverse_magnetoresistance_at_100_T_nm_percent": {"r²SCAN": 0.027, "PBEsol": 0.027, "LAK": 0.027, "HSE06": 0.028}}, "structure_in_r²SCAN": {"conventional_cell": {"lengths_A": [3.0584, 9.9504, 7.8165], "angles_deg": [90.0, 90.0, 90.0]}, "primitive_vectors_A": [[1.5292, -4.9752, 0.0], [1.5292, 4.9752, 0.0], [0.0, 0.0, 7.8165]], "fractional_sites": [["V", 0.9584, 0.0416, 0.25], ["V", 0.0416, 0.9584, 0.75], ["V", 0.6297, 0.3703, 0.0484], ["V", 0.3703, 0.6297, 0.5484], ["V", 0.6297, 0.3703, 0.4516], ["V", 0.3703, 0.6297, 0.9516], ["Ge", 0.256, 0.744, 0.25], ["Ge", 0.744, 0.256, 0.75], ["C", 0.0, 0.0, 0.0], ["C", 0.0, 0.0, 0.5]]}, "notes_on_the_results": {"doubts": ["In HSE06 the program warned of a possible lower state, with a gap or unpaired spins, though true metals can get that warning too. None was searched for.", "In r²SCAN its ρλ differs 2.3-fold between directions, so a polycrystal's Hall coefficient can lie far from this mean."]}, "run_times": ["r²SCAN relaxation of the crystal, with a search for lower electronic states, in our DFT code (10 atoms): 578 s on 32 vCPUs (Intel Xeon).", "r²SCAN Fermi sheets at 295 K, with their orbits in a magnetic field, in our DFT code, in which at least one calculation stopped for want of memory: 227 s on 16 vCPUs (AMD EPYC 9755).", "r²SCAN Fermi sheets at 295 K, with their orbits in a magnetic field, in our DFT code (10 atoms): 99 s on 16 vCPUs (Intel Xeon).", "r²SCAN Fermi sheets at 0 K, with their orbits in a magnetic field, in our DFT code, 2 runs (10 atoms): 43 to 231 s each on 16 vCPUs (Intel Xeon).", "PBEsol Fermi sheets at 295 K, with their orbits in a magnetic field, in our DFT code, in which at least one calculation stopped for want of memory: 115 s on 16 vCPUs (AMD EPYC).", "PBEsol Fermi sheets at 295 K, with their orbits in a magnetic field, in our DFT code (10 atoms): 38 s on 16 vCPUs (AMD EPYC).", "LAK Fermi sheets at 295 K, with their orbits in a magnetic field, in our DFT code, in which at least one calculation stopped for want of memory: 312 s on 16 vCPUs (Intel Xeon).", "LAK Fermi sheets at 295 K, with their orbits in a magnetic field, in our DFT code (10 atoms): 70 s on 16 vCPUs (Intel Xeon).", "HSE06 Fermi sheets at 295 K, with their orbits in a magnetic field, in our DFT code, in which at least one calculation stopped for want of memory: 165 s on 16 vCPUs (AMD EPYC).", "HSE06 Fermi sheets at 295 K, with their orbits in a magnetic field, in our DFT code (10 atoms): 344 s on 16 vCPUs (Intel Xeon).", "r²SCAN with spin–orbit coupling Fermi sheets at 295 K, with their orbits in a magnetic field, in our DFT code, in which at least one calculation stopped for want of memory: 539 s on 16 vCPUs (Intel Xeon).", "r²SCAN with spin–orbit coupling Fermi sheets at 295 K, with their orbits in a magnetic field, in our DFT code (10 atoms): 303 s on 16 vCPUs (Intel Xeon).", "r²SCAN Fermi sheets at 295 K, for the sum over their triangles, in our DFT code (10 atoms): 213 s on 16 vCPUs (AMD EPYC).", "PBEsol Fermi sheets at 295 K, for the sum over their triangles, in our DFT code (10 atoms): 210 s on 16 vCPUs (Intel Xeon).", "LAK Fermi sheets at 295 K, for the sum over their triangles, in our DFT code (10 atoms): 160 s on 16 vCPUs (Intel Xeon).", "HSE06 Fermi sheets at 295 K, for the sum over their triangles, in our DFT code (10 atoms): 354 s on 16 vCPUs (Intel Xeon).", "r²SCAN with spin–orbit coupling Fermi sheets at 295 K, for the sum over their triangles, in our DFT code, in which at least one calculation stopped for want of memory: 225 s on 16 vCPUs (AMD EPYC).", "r²SCAN with spin–orbit coupling Fermi sheets at 295 K, for the sum over their triangles, in our DFT code (10 atoms): 142 s on 32 vCPUs (Intel Xeon)."]}